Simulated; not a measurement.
{"formula": "Tl2InVCl6", "space_group": "P-1", "property": "relaxed structure and formation energy", "method": {"name": "r²SCAN+U+rVV10 (U = 1 eV on V)", "program": "our DFT code", "known_error": "On oxides and halides with a U in our tests, it missed measured formation enthalpies by 0.03 eV per atom and volumes by 2% on average. Its competing phases and elements may have used any of our builds. Put on one zero, their energies agreed within 0.13 meV per atom in nine of ten, but about one magnetic run in fifty ended in another state."}, "notes": ["A learned potential took the relaxation's first steps, and DFT finished it. No distortion of lower symmetry was looked for, except any that an order of spins or orbitals brings, so the crystal may be unstable against one.", "The values with spin–orbit coupling rest on a further run, with no atom moved and the spins started along c. All the others leave it out. In our tests on six compounds, our DFT code and VASP differed by 0.01 eV per atom on average in the coupling's effect on the formation energy.", "The hull is built from a list of measured and predicted phases of these elements, in the same method. Most of those were relaxed by a learned potential and then loosely by DFT, which in a few left the potential's cell as it was.", "The energies of the metals with a U, and of O₂, F₂ and Cl₂, each have a shift that is fitted to measured formation enthalpies.", "A label such as Cl1 counts that element's sites, in the structure's order.", "The crystal's structure is within 0.1 Å of space group R-3.", "Through its 9 Cl, Tl shares faces with 1 In and 1 V, edges with 6 Tl, 3 In and 3 V, and corners with 6 Tl. Through its 6 Cl, In shares faces with 2 Tl, edges with 6 Tl, and corners with 6 V. Through its 6 Cl, V shares faces with 2 Tl, edges with 6 Tl, and corners with 6 In.", "The formation energy is relative to hcp Tl, fcc In, V's fitted energy and Cl₂'s fitted energy.", "Our list of phases has no other structure of this formula, so none was compared.", "Its gap is called direct or indirect in the zone of the magnetic cell, which is twice as large as the crystal's primitive cell and folds its bands.", "In our tests on five chlorides and bromides, the gap in r²SCAN with a U was up to 1.5 eV too narrow.", "r²SCAN+U+rVV10 can choose the wrong magnetic order, or give one to a crystal that really has none.", "With a U, an order of the d orbitals can distort a crystal far more than it really does."], "caution": "Some of these results are doubtful; see the notes after them.", "values": {"formation_energy_eV_per_atom": -1.251, "energy_above_hull_meV_per_atom": 99, "band_gap_eV": 1.03, "gap_is_direct": true, "least_direct_gap_eV": 1.03, "density_g_per_cm3": 4.73, "volume_Å3_per_atom": 27.62, "magnetic_order": "antiferromagnetic", "kind_of_order_is_decided_in_this_method": true, "net_moment_μB_per_formula_unit": 0.0, "formation_energy_with_spin_orbit_eV_per_atom": -1.212, "band_gap_with_spin_orbit_eV": 1.03, "dimensions_of_bonding": 3, "is_polar": false, "nearest_neighbours_Å": {"V–Cl": 2.39, "In–Cl": 3.03, "Tl–Cl": 3.2}, "neighbours": {"Tl": "9 Cl (6 at 3.20 to 3.25 and 3 at 3.79 to 3.89 Å) [3 more Cl at 4.60 to 4.64 Å]", "In": "6 Cl (4 at 3.03 and 2 at 3.04 Å)", "V": "6 Cl (4 at 2.39 and 2 at 2.40 Å) [VCl₆ octahedron]", "Cl1": "1 V at 2.39 Å, 1 In at 3.03 Å and 2 Tl at 3.21 and 3.22 Å", "Cl2": "1 V at 2.40 Å, 1 In at 3.04 Å and 3 Tl (1 at 3.20, 1 at 3.25 and 1 at 3.79 Å)", "Cl3": "1 V at 2.39 Å, 1 In at 3.03 Å and 2 Tl at 3.22 and 3.25 Å"}, "shortest_distances_of_other_pairs_Å": {"Tl–In": 3.94, "Tl–V": 3.97}, "lowest_mixture_of_other_formulas": [{"formula": "Tl3InCl6", "space_group": "P4_2/m", "share_of_atoms": 0.417, "formation_energy_eV_per_atom": -1.291, "structure_is_by_analogy": true}, {"formula": "TlVCl3", "space_group": "Pnma", "share_of_atoms": 0.375, "formation_energy_eV_per_atom": -1.459, "structure_is_by_analogy": true}, {"formula": "In7Cl9", "space_group": "Pa-3", "share_of_atoms": 0.133, "formation_energy_eV_per_atom": -1.074, "structure_is_from": "the Materials Project"}, {"formula": "VCl2", "space_group": "P-3m1", "share_of_atoms": 0.075, "formation_energy_eV_per_atom": -1.623, "structure_is_from": "the Materials Project"}], "energy_above_that_mixture_meV_per_atom": 99}, "structure": {"cell": {"a": 6.877, "b": 6.949, "c": 6.952, "alpha": 68.17, "beta": 68.23, "gamma": 68.52}, "sites": [["Tl", "2i", 0.2476, 0.2514, 0.2484], ["In", "1a", 0, 0, 0], ["V", "1h", 0.5, 0.5, 0.5], ["Cl", "2i", 0.1869, 0.6806, 0.3665], ["Cl", "2i", 0.3129, 0.6313, 0.8131], ["Cl", "2i", 0.3707, 0.1857, 0.6819]], "relaxed_in": "r²SCAN+U+rVV10 (U = 1 eV on V)", "before_relaxation": {"source": "a calculated one from the Alexandria database", "space_group": "R-3", "cell": {"a": 7.809, "c": 17.11}, "sites": [["Tl", "6c", 0, 0, 0.2659], ["In", "3a", 0, 0, 0], ["V", "3b", 0, 0, 0.5], ["Cl", "18f", 0.0494, 0.2718, 0.5813]]}}, "notes_on_the_results": {"notes": ["The lowest orders that were compared lie within 1 meV per magnetic atom of each other, so in this method the crystal would order only below about 10 K, if at all, unless other pairs of spins couple more strongly.", "The crystal's relaxation began in space group R-3 with 10 atoms in the primitive cell, and didn't keep that symmetry.", "Occupations of the d shells' natural orbitals, out of 1 for each spin, with U = 1 eV on V: V, majority 0.99 × 2, 0.30, 0.28, 0.14 and minority 0.23 × 2, 0.09, 0.07 × 2.", "The electrons with a U may settle in several states, and this is the lowest that a search found in this cell. The orbitals with a U have less symmetry than the starting structure, and the atoms were free to follow."]}, "run_times": {"relaxation_and_ground_state": ["The learned potential PET-OMat, first guess at the structure, which DFT may not use (10 atoms): 7 s on 4 vCPUs (AMD EPYC).", "Our DFT code, r²SCAN+U+rVV10 single point (10 atoms, 50 k-points, spin-polarised): 49 s on 4 vCPUs (Intel Xeon).", "Our DFT code, r²SCAN+U+rVV10 search for the lowest filling of the orbitals, 3 runs (spin-polarised, light settings): from 2.0 min (20 atoms, 8 k-points) to 3.5 min (10 atoms, 2×2×2 k-mesh) on 4 vCPUs (Intel Xeon), summing to 7.6 min.", "Our DFT code, r²SCAN+U+rVV10 single point, 7 runs (10 atoms, spin-polarised): from 24 s (36 k-points) to 69 s (50 k-points) on 4 vCPUs (Intel Xeon), summing to 6.1 min.", "Our DFT code, r²SCAN+U+rVV10 single point, 19 runs: from 11 s (20 atoms, 40 k-points, spin-polarised, light settings) to 46 s (10 atoms, 6×6×6 k-mesh, spin-polarised) on 16 vCPUs (Intel Xeon), summing to 5.9 min.", "Our DFT code, r²SCAN+U+rVV10 relaxation, 6 runs (spin-polarised): from 37 s (10 atoms, 150 k-points, 2 steps) to 85 s (20 atoms, 84 k-points, 2 steps) on 16 vCPUs (Intel Xeon), summing to 5.7 min.", "Our DFT code, r²SCAN+U+rVV10 single point with band energies, 3 runs (20 atoms, spin-polarised): from 21 s (18 k-points, bands at 11 k-points) to 76 s (84 k-points, bands at 89 k-points) on 16 vCPUs (Intel Xeon), summing to 2.2 min.", "Our DFT code, r²SCAN+U+rVV10+SOC single point with band energies (20 atoms, 18 k-points, bands at 11 k-points): 48 s on 16 vCPUs (Intel Xeon).", "Together these used 4.9 vCPU-hours."]}}